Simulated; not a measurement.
{"series": "Molecular crystals with Ge bonded to Cl, N, and no metal", "what_changes": "the molecule", "about": "These values are gathered from the members' own records, and the series may have further members that aren't given here. A pair of members is compared in the methods that have both. The methods disagree on it if two put it in opposite orders, each by more than any stated margin, and it's otherwise too close to tell if one is within that margin. Signs are counted likewise. A percentage is null where the mean size is within the margin. Agreement between methods doesn't show that they're right.", "quantities": [{"quantity": "the static energy of sublimation, in kJ/mol", "methods_and_checks": ["Plane-wave PAW DFT in VASP 6.6.1, at 520 eV, without spin–orbit coupling. rev-vdW-DF2 relaxed the crystal, with its cell and in its starting symmetry unless a mode at Γ proved clearly unstable, and the free molecule. r²SCAN-D4, r²SCAN+rVV10 and, in all but the dearest crystals, PBE0-D4 are single points on those structures. The compound is taken to stay this crystal and to evaporate whole: melting, other crystal forms, the loss of a ligand and decomposition weren't calculated, so a value doesn't show that it can be sublimed. In a check against measurements, rev-vdW-DF2 met our marks for enthalpies and temperatures, but missed our mark for changes between like compounds. They're mostly halides, carbonyls, cyclopentadienyls and β-diketonates, with no amide or alkoxide. Some vibrations, single points and gases' shapes were redone after its first scores. On 69 measured crystals the enthalpy's mean error was 13% in rev-vdW-DF2, 13% in r²SCAN-D4, 19% in r²SCAN+rVV10 and 11% in PBE0-D4, with biases of +8%, +3%, +17% and +3%. Part of that is the measurements', as two of one compound differ by 13% on average, in the 39 that have several. In rev-vdW-DF2 the change between 92 like pairs was off by 14 kJ/mol (81% of its mean size), with the right sign in 40 of the 53 changes of 10 kJ/mol or more. On 29, the kelvins at which a measured pressure is reached were off by 8%, 12%, 8% and 12%, in that order of methods, and the pressures by a mean 1.0, 1.6, 1.0 and 1.7 powers of ten. For the 16 metal-organics, hypothetical packings included, log10 of the calculated pressure over the measured one averaged +1.2, +1.9, +0.1 and +2.4, and 9 M(acac)3's entropies of sublimation were 12 to 20% too high, which r²SCAN+rVV10's high enthalpies offset. Hypothetical packings were off by 24% in 25 enthalpies and 15% in 6 temperatures, in rev-vdW-DF2. The worst temperature, ZrBr4's, was off by -44%."], "members": [{"member": "C6H16Cl2GeN2 (CN(C)CC[N+](C)(C)[Ge-]([Cl])[Cl]) in P2_1/c, COD 7024094", "rev-vdW-DF2": 122.0, "r²SCAN-D4": 111.3, "r²SCAN+rVV10": 124.8, "PBE0-D4": 109.1}, {"member": "C11H23ClGeN2 (CC(C)[N]1C(C(C)(C)C)=[N+](C(C)C)[Ge-]1[Cl]) in C2/c, COD 4085233", "rev-vdW-DF2": 108.6, "r²SCAN-D4": 98.4, "r²SCAN+rVV10": 112.0, "PBE0-D4": 96.4}, {"member": "C10H24Cl2GeN6 (CN(C)C(=[N][Ge]([Cl])([Cl])[N]=C(N(C)C)N(C)C)N(C)C) in P2_1/c, COD 4063493", "rev-vdW-DF2": 142.8, "r²SCAN-D4": 127.7, "r²SCAN+rVV10": 143.5, "PBE0-D4": 124.0}], "agreement": {"margin": 2.0, "all methods": {"on_each_member's_sign": {"agree": 3, "disagree": 0}, "on_each_pair's_order": {"agree": 3, "disagree": 0}}, "r²SCAN-D4 against rev-vdW-DF2": {"on_each_member's_sign": {"agree": 3, "disagree": 0}, "on_each_pair's_order": {"agree": 3, "disagree": 0}, "mean_difference": -12.0, "mean_absolute_difference_as_percent_of_the_mean_size": 9.6, "mean_absolute_difference_in_changes_between_members_as_percent_of_their_mean_size": 14.3}, "r²SCAN+rVV10 against rev-vdW-DF2": {"on_each_member's_sign": {"agree": 3, "disagree": 0}, "on_each_pair's_order": {"agree": 3, "disagree": 0}, "mean_difference": 2.3, "mean_absolute_difference_as_percent_of_the_mean_size": 1.8, "mean_absolute_difference_in_changes_between_members_as_percent_of_their_mean_size": 7.9}, "PBE0-D4 against rev-vdW-DF2": {"on_each_member's_sign": {"agree": 3, "disagree": 0}, "on_each_pair's_order": {"agree": 3, "disagree": 0}, "mean_difference": -14.6, "mean_absolute_difference_as_percent_of_the_mean_size": 11.8, "mean_absolute_difference_in_changes_between_members_as_percent_of_their_mean_size": 19.3}}}]}